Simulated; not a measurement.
{"formula": "GeSb4S7", "space_group": "P2_1/m", "property": "point defect", "of": {"defect": "Sb on Ge's site"}, "method": {"name": "r²SCAN+rVV10 supercell at one k-point, searched from several starting structures in PBEsol, corrected for its size, and set against HSE06's band edges", "program": "VASP 6.6.1, with our DFT code for the band edges and the permittivity, and pydefect 0.10.1 for the correction", "known_error": "This sort of defect wasn't checked systematically, but donors' levels deeper than 0.1 eV were 0.4 eV from measured ones on average, and anion vacancies' 0.6 eV; formation energies were 0.5 eV off for Schottky and Frenkel pairs, nearly all in halides, and a like calculation of neutral oxygen vacancies was 0.8 eV off."}, "notes": ["Charges from +1 to −1 were calculated, in a supercell of 72 atoms whose images lie 11.3 Å apart. There, at one mean-value k-point, away from Γ, VASP relaxed eleven defect structures with PBEsol, and then, with r²SCAN+rVV10, the best at each charge that the defect held. A relaxation stops, often at its first step in the second functional, once it is predicted to gain under 4 meV more in the first or 8 meV in the second, and that gain is counted. One that runs out of steps may have up to 50 meV left. The size correction (after Kumagai and Oba) uses a static permittivity of 11 to 90 by axis.", "Only the nearest neighbours are listed, so longer bonds may be left out.", "The remaining notes are on the crystal's structure and ground state.", "The gap in r²SCAN+rVV10 is typically 20 to 30% too narrow, by our tests."], "caution": "The crystal's structure or ground state is in some doubt; see the notes after the results.", "structure": {"cell": {"a": 11.343, "b": 3.814, "c": 13.97, "beta": 104.97}, "sites": [["Ge", "2e", 0.1377, 0.25, 0.2924], ["Sb", "2e", 0.4245, 0.25, 0.8759], ["Sb", "2e", 0.555, 0.25, 0.613], ["Sb", "2e", 0.8378, 0.25, 0.0272], ["Sb", "2e", 0.8479, 0.25, 0.4515], ["S", "2e", 0.0099, 0.25, 0.6088], ["S", "2e", 0.026, 0.25, 0.8923], ["S", "2e", 0.261, 0.25, 0.4617], ["S", "2e", 0.3926, 0.25, 0.0434], ["S", "2e", 0.5409, 0.25, 0.3172], ["S", "2e", 0.7386, 0.25, 0.7524], ["S", "2e", 0.7467, 0.25, 0.1744]], "relaxed_in": "r²SCAN+rVV10", "starting_structure": "a guess, made by putting other elements into another crystal's structure, and relaxing or resizing it with learned potentials"}, "values": {"host_band_gap_eV": 1.63, "stable_charges": [1, -1], "transition_levels": [{"charges": "+1/-1", "above_valence_band_eV": 1.46, "below_conduction_band_eV": 0.17}], "formation_energy_with_fermi_level_at_valence_band_top_eV": {"+1": -1.03, "-1": 1.89}, "formation_energy_with_fermi_level_in_mid_gap_eV": -0.22, "growth_for_these_energies": {"favours_the_defect": "most", "chemical_potentials_from_elements_at_0_K_eV": {"Sb": 0.0, "Ge": -0.14}, "in_equilibrium_with": ["the phases into which the crystal would decompose, in its place", "elemental Sb", "solid GeS₂ from the Materials Project", "solid Sb₂S₃ from the Materials Project"]}}, "ground_state": {"method": "r²SCAN+rVV10", "program": "our DFT code", "energy_above_hull_meV_per_atom": 25, "magnetic_order": "none"}, "notes_on_the_results": {"notes": ["Aligned by the mean electrostatic potential, HSE06's valence-band top lies 0.25 eV below r²SCAN+rVV10's, and its conduction-band bottom 0.16 eV above r²SCAN+rVV10's, whose gap is 1.22 eV with the supercell's settings. These values leave out spin–orbit coupling, which narrows the ground state's gap by 0.03 eV. Unless it is said below, a deep level stays put while those edges move, so its depth changes by that edge's shift.", "The level (+1/−1) takes more than one electron at once (negative U), and there the charge 0 lies 0.16 eV higher by a hydrogen-like estimate.", "At a charge of +1, it has 4 S at 2.50 to 3.02 Å, where Ge had 4 S at 2.42 to 3.09 Å. At a charge of −1, it has 6 S at 2.66 to 3.24 Å, where Ge had 4 S at 2.42 to 3.09 Å, and lies 0.6 Å off the site.", "These energies put the crystal 25 meV per atom above its competing phases of other formulas, which is within the functional's error, so it is taken as level with them, which narrows the chemical potentials' range or fixes them.", "With the Fermi level less than 1.03 eV above the valence-band top its energy is below zero, so it would form until it had pushed the Fermi level back.", "The remaining notes are on the crystal's structure and ground state.", "Learned potentials relaxed some other structures of this formula and put them higher, and DFT didn't calculate them, so one may still be lower."]}, "run_times": {"this_property": ["Our DFT code, r²SCAN single point (24 atoms, 18 k-points): 16 s on 4 vCPUs (AMD EPYC).", "Our DFT code, r²SCAN single point (24 atoms, 72 k-points): 10 s on 16 vCPUs (AMD EPYC).", "Our DFT code, r²SCAN single point with band energies, 3 runs (24 atoms): from 12 s (42 k-points, bands at 4 k-points) to 15 s (18 k-points, bands at 26 k-points) on 16 vCPUs (AMD EPYC), summing to 42 s.", "Our DFT code, HSE06 single point with band energies (24 atoms, 30 k-points, bands at 4 k-points): 5.1 min on 32 vCPUs (AMD EPYC).", "Our DFT code, r²SCAN DFPT Γ-point phonons, permittivity and Born charges with their ground state (24 atoms, 42 k-points, further k-points of its own for the field's response): 3.6 min on 16 vCPUs (AMD EPYC).", "Our DFT code, r²SCAN DFPT Γ-point phonons with their ground state (24 atoms, 160 k-points): 11 min on 16 vCPUs (AMD EPYC).", "pydefect, finite-size charge corrections, 10 runs: 2 to 4 s each on 4 vCPUs (Intel Xeon), summing to 26 s.", "Its runs, timed or not, include those on the perfect crystal, and any on an element, but not those behind its hull of competing phases."]}}